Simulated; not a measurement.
{"material": "Au(001) on TiN(110) (rock salt structure)", "family": "metal films on conducting carbides and nitrides", "design": {"metal": "Au(001)", "substrate": "TiN(110)"}, "interface": "Au(001) on TiN(110) (rock salt structure)", "metal_structure": "fcc", "model": "A clean film on a clean face, at 0 K. It is strained to a common cell with at least six of its atoms to a layer, and never to a smaller one or a multiple of that, even where the two lattices match, so it usually meets the face at many different sites. The work of adhesion is the work to part them, or twice the metal's surface energy if that is less. The contact angle follows from it by the Young–Dupré equation.", "method": "r²SCAN+rVV10 with PAW at 450 eV, in the DFT code. The learned potential PET-MAD searched for the face's reconstruction and the film's placing, and DFT relaxed the lowest that it found, with the ceramic's lower half held and the film's outer layers rigid. There is no dipole correction. Each material's crystal and surface energy, and an insulator's band edges, were calculated once beforehand, and aren't among this design's timed runs.", "check_against_measurements": {"summary": "The work of adhesion was compared with published wetting, mostly read at second hand (Samsonov 1980, Xiao 1996, Nicholas 1998, Frage 2002, and others). Nearly all is of liquid drops, whose works were divided by 0.78, the median ratio of the liquids' measured tensions to the calculated surface energies. Only six pairs on these crystals were scored, too few for a verdict. Changes between Ag, Cu, Co and Ni on TiN were 0.89 J/m² off, against 1.68 for predicting none. The one change of substrate was 2.7 J/m² off, against a single doubtful angle for Co on ZrN, so the least change is supported only for a change of metal. On TiN and TiC, Ag, Cu, Co and Sn came out 0.5 to 1.2 J/m² too high. Pairs that reacted in the laboratory or were disputed were left out, though some are allowed here, such as Co on TiC. The angle was not scored, and the height is unchecked. Those six are all on the rock salt structure. Two that were found later, Cu on Mo₂C and Ag on Ti₂SnC, were missed by 0.1 and 0.2 J/m². The second was calculated to wet fully, so its value is just twice silver's surface energy. The other structures are unchecked, as are films of Sb, Bi and compounds.", "properties": {"work of adhesion": {"bar": "missed, with an error in a change of 1.30 J/m² where at most 0.45 was allowed, on 4 independent changes where 8 were needed", "least_change_taken_as_resolved": "1.5 J/m²"}}}, "work_of_adhesion_J_per_m2": 2.36, "work_to_part_J_per_m2": 2.36, "work_to_part_before_sides_relax_J_per_m2": 2.67, "work_to_part_by_PET_MAD_J_per_m2": 1.85, "given_back_as_sides_relax_J_per_m2": {"film": 0.08, "ceramic": 0.22}, "contact_angle_degrees": 46, "metal_surface_energy_J_per_m2": 1.39, "ceramic_surface_energy_mean_of_both_faces_J_per_m2": 3.23, "first_layer_above_highest_ceramic_atom_angstrom": 2.33, "first_layer_to_nearest_ceramic_atom": {"Au–Ti": {"least_angstrom": 2.6, "mean_angstrom": 2.8, "film_atoms": 9, "film_atoms_near_the_least": 7, "near_means_within_angstrom": 0.35}, "Au–N": {"least_angstrom": 2.36, "mean_angstrom": 2.88, "film_atoms": 9, "film_atoms_near_the_least": 2, "near_means_within_angstrom": 0.35}}, "in_the_top_angstrom_of_a_cell_of_the_bare_face": "1 N and 1 Ti", "area_angstrom2": 75.7, "film_principal_strains": [0.0305, -0.0285], "angle_as_laid_between_film_shortest_in_plane_bond_and_face_shortest_repeat_degrees": 19.5, "k_mesh": [3, 3, 1], "structure_relaxed_by_PET_MAD": {"cell_angstrom": [[2.988, 8.45, 0.0], [-8.963, 0.0, 0.0], [0.0, 0.0, 27.033]], "elements": ["Ti", "Ti", "Ti", "Ti", "Ti", "Ti", "N", "N", "N", "N", "N", "N", "Ti", "Ti", "Ti", "Ti", "Ti", "Ti", "N", "N", "N", "N", "N", "N", "Ti", "Ti", "Ti", "Ti", "Ti", "Ti", "N", "N", "N", "N", "N", "N", "Ti", "Ti", "Ti", "Ti", "Ti", "Ti", "N", "N", "N", "N", "N", "N", "Ti", "Ti", "Ti", "Ti", "Ti", "Ti", "N", "N", "N", "N", "N", "N", "Ti", "Ti", "Ti", "Ti", "Ti", "Ti", "N", "N", "N", "N", "N", "N", "Au", "Au", "Au", "Au", "Au", "Au", "Au", "Au", "Au", "Au", "Au", "Au", "Au", "Au", "Au", "Au", "Au", "Au", "Au", "Au", "Au", "Au", "Au", "Au", "Au", "Au", "Au", "Au", "Au", "Au", "Au", "Au", "Au", "Au", "Au", "Au"], "positions_angstrom": [[-4.482, 2.112, 5.639], [-4.482, 6.337, 5.639], [-1.494, 2.112, 5.639], [-1.494, 6.337, 5.639], [-7.469, 2.112, 5.639], [1.494, 6.337, 5.639], [-4.482, 0.001, 5.5], [-4.482, 4.226, 5.5], [-1.494, 0.001, 5.5], [-1.494, 4.226, 5.5], [-7.469, 0.001, 5.5], [1.494, 4.226, 5.5], [-2.988, 8.45, 6.86], [-5.976, 4.225, 6.86], [-0.001, 8.45, 6.86], [-2.988, 4.225, 6.86], [2.987, 8.45, 6.86], [-0.001, 4.225, 6.86], [-5.975, 2.112, 6.949], [-5.975, 6.338, 6.949], [-2.988, 2.112, 6.949], [-2.988, 6.338, 6.949], [-0.0, 2.112, 6.949], [-0.0, 6.338, 6.949], [-4.482, 2.113, 8.447], [-4.482, 6.338, 8.447], [-1.494, 2.113, 8.447], [-1.494, 6.338, 8.447], [-7.469, 2.113, 8.447], [1.494, 6.338, 8.447], [-4.482, 0.0, 8.447], [-4.482, 4.225, 8.447], [-1.494, 0.0, 8.447], [-1.494, 4.225, 8.447], [-7.469, 0.0, 8.447], [1.494, 4.225, 8.447], [-5.988, -0.003, 9.958], [-5.969, 4.233, 9.956], [-2.991, -0.002, 9.953], [-2.979, 4.23, 9.962], [-0.009, -0.0, 9.972], [-0.0, 4.229, 9.958], [-5.979, 2.113, 9.932], [-5.978, 6.341, 9.952], [-2.988, 2.114, 9.932], [-2.984, 6.339, 9.949], [0.002, 2.113, 9.938], [0.004, 6.339, 9.949], [-4.491, 2.113, 11.496], [-4.486, 6.345, 11.519], [-1.495, 2.112, 11.491], [-1.482, 6.333, 11.538], [-7.465, 2.104, 11.509], [1.485, 6.346, 11.55], [-1.517, 8.449, 11.494], [-4.456, 4.225, 11.494], [1.486, 8.454, 11.506], [-1.479, 4.218, 11.504], [-4.508, 8.451, 11.508], [-7.452, 4.224, 11.502], [-3.018, 8.457, 12.895], [-5.942, 4.204, 12.869], [-0.026, 8.502, 12.863], [-2.974, 4.201, 12.894], [-5.997, 8.475, 12.95], [0.025, 4.186, 12.868], [-5.975, 2.12, 12.777], [-5.96, 6.342, 12.856], [-2.985, 2.105, 12.812], [-2.99, 6.341, 12.86], [-0.012, 2.124, 12.845], [-0.002, 6.333, 12.827], [-7.326, 10.784, 15.226], [-4.567, 9.425, 15.188], [-10.756, 8.821, 15.216], [-8.123, 8.034, 15.287], [-5.692, 6.788, 15.274], [-11.961, 6.041, 15.252], [-9.413, 5.025, 15.348], [-3.913, 12.435, 15.282], [-10.138, 11.839, 15.199], [-8.198, 12.573, 17.373], [-5.525, 11.547, 17.414], [-2.853, 10.636, 17.324], [-9.131, 9.817, 17.372], [-6.448, 8.815, 17.394], [-3.812, 7.816, 17.392], [-10.117, 6.96, 17.378], [-7.513, 5.988, 17.383], [-4.878, 5.04, 17.407], [-7.323, 10.677, 19.483], [-4.668, 9.738, 19.483], [-10.975, 8.799, 19.483], [-8.319, 7.86, 19.483], [-5.664, 6.922, 19.483], [-11.971, 5.983, 19.483], [-9.315, 5.044, 19.483], [-3.672, 12.555, 19.483], [-9.979, 11.616, 19.483], [-8.153, 12.555, 21.533], [-5.498, 11.616, 21.533], [-2.842, 10.677, 21.533], [-9.149, 9.738, 21.533], [-6.494, 8.8, 21.533], [-3.838, 7.861, 21.533], [-10.145, 6.922, 21.533], [-7.489, 5.983, 21.533], [-4.834, 5.044, 21.533]]}, "structure_relaxed_by_DFT": {"cell_angstrom": [[2.988, 8.45, 0.0], [-8.963, 0.0, 0.0], [0.0, 0.0, 27.033]], "elements": ["Ti", "Ti", "Ti", "Ti", "Ti", "Ti", "N", "N", "N", "N", "N", "N", "Ti", "Ti", "Ti", "Ti", "Ti", "Ti", "N", "N", "N", "N", "N", "N", "Ti", "Ti", "Ti", "Ti", "Ti", "Ti", "N", "N", "N", "N", "N", "N", "Ti", "Ti", "Ti", "Ti", "Ti", "Ti", "N", "N", "N", "N", "N", "N", "Ti", "Ti", "Ti", "Ti", "Ti", "Ti", "N", "N", "N", "N", "N", "N", "Ti", "Ti", "Ti", "Ti", "Ti", "Ti", "N", "N", "N", "N", "N", "N", "Au", "Au", "Au", "Au", "Au", "Au", "Au", "Au", "Au", "Au", "Au", "Au", "Au", "Au", "Au", "Au", "Au", "Au", "Au", "Au", "Au", "Au", "Au", "Au", "Au", "Au", "Au", "Au", "Au", "Au", "Au", "Au", "Au", "Au", "Au", "Au"], "positions_angstrom": [[-4.482, 2.112, 5.639], [-4.482, 6.337, 5.639], [-1.494, 2.112, 5.639], [-1.494, 6.337, 5.639], [-7.469, 2.112, 5.639], [1.494, 6.337, 5.639], [-4.482, 0.001, 5.5], [-4.482, 4.226, 5.5], [-1.494, 0.001, 5.5], [-1.494, 4.226, 5.5], [-7.469, 0.001, 5.5], [1.494, 4.226, 5.5], [-2.988, 8.45, 6.86], [-5.976, 4.225, 6.86], [-0.001, 8.45, 6.86], [-2.988, 4.225, 6.86], [2.987, 8.45, 6.86], [-0.001, 4.225, 6.86], [-5.975, 2.112, 6.949], [-5.975, 6.338, 6.949], [-2.988, 2.112, 6.949], [-2.988, 6.338, 6.949], [-0.0, 2.112, 6.949], [-0.0, 6.338, 6.949], [-4.482, 2.113, 8.447], [-4.482, 6.338, 8.447], [-1.494, 2.113, 8.447], [-1.494, 6.338, 8.447], [-7.469, 2.113, 8.447], [1.494, 6.338, 8.447], [-4.482, 0.0, 8.447], [-4.482, 4.225, 8.447], [-1.494, 0.0, 8.447], [-1.494, 4.225, 8.447], [-7.469, 0.0, 8.447], [1.494, 4.225, 8.447], [-5.986, -0.005, 9.981], [-5.967, 4.229, 9.979], [-2.984, -0.005, 9.977], [-2.975, 4.229, 9.981], [-0.004, -0.006, 9.989], [-0.002, 4.228, 9.984], [-5.977, 2.111, 9.93], [-5.977, 6.342, 9.948], [-2.987, 2.115, 9.929], [-2.985, 6.334, 9.946], [0.001, 2.109, 9.933], [0.003, 6.335, 9.949], [-4.499, 2.115, 11.491], [-4.488, 6.341, 11.513], [-1.499, 2.11, 11.476], [-1.46, 6.333, 11.544], [-7.446, 2.099, 11.496], [1.475, 6.34, 11.562], [-1.515, 8.447, 11.468], [-4.456, 4.226, 11.471], [1.483, 8.448, 11.483], [-1.476, 4.222, 11.483], [-4.502, 8.448, 11.484], [-7.451, 4.223, 11.475], [-3.006, 8.426, 12.889], [-5.946, 4.22, 12.88], [-0.035, 8.536, 12.876], [-2.977, 4.209, 12.869], [-5.995, 8.49, 12.903], [0.036, 4.131, 12.884], [-5.974, 2.122, 12.759], [-5.964, 6.311, 12.857], [-2.987, 2.094, 12.804], [-2.989, 6.349, 12.87], [-0.006, 2.12, 12.844], [-0.002, 6.335, 12.812], [-7.364, 10.835, 15.227], [-4.558, 9.456, 15.156], [-10.756, 8.836, 15.215], [-8.126, 8.038, 15.289], [-5.69, 6.814, 15.219], [-11.97, 6.043, 15.206], [-9.405, 5.077, 15.327], [-3.931, 12.434, 15.284], [-10.177, 11.824, 15.166], [-8.222, 12.603, 17.311], [-5.55, 11.554, 17.366], [-2.868, 10.639, 17.286], [-9.13, 9.838, 17.33], [-6.439, 8.83, 17.333], [-3.813, 7.807, 17.321], [-10.124, 6.971, 17.328], [-7.519, 6.008, 17.333], [-4.9, 5.063, 17.33], [-7.335, 10.684, 19.383], [-4.679, 9.745, 19.383], [-10.987, 8.806, 19.383], [-8.331, 7.867, 19.383], [-5.675, 6.928, 19.383], [-11.982, 5.989, 19.383], [-9.327, 5.05, 19.383], [-3.684, 12.562, 19.383], [-9.991, 11.623, 19.383], [-8.165, 12.562, 21.433], [-5.509, 11.623, 21.433], [-2.854, 10.684, 21.433], [-9.161, 9.745, 21.433], [-6.505, 8.806, 21.433], [-3.85, 7.867, 21.433], [-10.157, 6.928, 21.433], [-7.501, 5.989, 21.433], [-4.846, 5.05, 21.433]]}, "run_times": ["search of a film's placings with PET-MAD (108 atoms): 31 s on 16 vCPUs (AMD EPYC).", "r²SCAN+rVV10 relaxation of a slab, 5 runs (36 to 108 atoms): 36 to 704 s each on 16 vCPUs (AMD EPYC, Intel Xeon)."]}